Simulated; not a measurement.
{"formula": "Sc8NiZn2", "space_group": "C2/m", "property": "magnetic ground state among collinear orders", "method": {"name": "r²SCAN", "program": "dft", "known_error": "On metals of V to Ni other than oxides and halides in our tests, it told rightly whether a magnet has a net moment or is an antiferromagnet in 82 of 96, made strong magnets' net moments 14% too large on average, and gave moments to 13 of 22 that have no magnetic order. Its competing phases and elements may have used any of our builds. Put on one zero, their energies agreed within 0.13 meV per atom in nine of ten, but about one magnetic run in fifty ended in another state."}, "notes": ["The moments are spins alone, and a site's is that within a sphere whose radius is about 0.4 of its atom's shortest bond.", "A label such as Sc1 counts that element's sites, in the structure's order.", "Plain r²SCAN's moments in the antiferromagnetic metals that we tested were about right where the measured ones are large, but 1 to 2 μB too high where those are about 2 μB or less. Plain r²SCAN also gives moments, small or large, to many metals that have no magnetic order."], "caution": "Some of these results are doubtful; see the notes after them.", "structure": {"cell": {"a": 16.083, "b": 4.797, "c": 6.264, "beta": 109.2}, "sites": [["Sc", "4i", 0.0908, 0, 0.4412], ["Sc", "4i", 0.1599, 0, 0.9676], ["Sc", "4i", 0.3018, 0, 0.6969], ["Sc", "4i", 0.4769, 0, 0.2142], ["Ni", "2a", 0, 0, 0], ["Zn", "4i", 0.3196, 0, 0.2887]], "relaxed_in": "r²SCAN", "starting_structure": "a calculated one from the Alexandria database"}, "values": {"magnetic_order": "antiferromagnetic", "kind_of_order_is_decided_in_this_method": true, "net_moment_μB_per_formula_unit": 0.0, "site_moments_μB": {"Sc1": [0.22, -0.22], "Sc3": [0.1, -0.1], "Sc4": [0.11, -0.11], "Ni": [0.56, -0.56]}, "list_of_orders": [{"order": "the ground state's order (spins opposed in none of the Ni–Sc1 pairs at 2.67 Å, none of the Sc1–Sc1 pairs at 4.80 Å, none of the Ni–Ni pairs at 4.80 Å, all of the Sc1–Sc1 pairs at 5.48 Å and none of the Ni–Ni pairs at 6.26 Å)", "energy_meV_per_magnetic_atom": -7.5}, {"order": "parallel spins", "energy_meV_per_magnetic_atom": 0}, {"order": "spins opposed in none of the Ni–Sc1 pairs at 2.67 Å, all of the Sc1–Sc1 pairs at 4.80 Å, all of the Ni–Ni pairs at 4.80 Å, half of the Sc1–Sc1 pairs at 5.48 Å and none of the Ni–Ni pairs at 6.26 Å", "energy_meV_per_magnetic_atom": 32}, {"order": "spins opposed in all of the Ni–Sc1 pairs at 2.67 Å, all of the Ni–Ni pairs at 4.80 Å, none of the Sc1–Sc1 pairs at 5.48 Å and all of the Ni–Ni pairs at 6.26 Å (0.2 μB on only half of the Sc and 0.4 μB on Ni)", "energy_meV_per_magnetic_atom": 33}]}, "ground_state": {"method": "r²SCAN", "program": "dft", "energy_above_hull_meV_per_atom": 64}, "notes_on_the_results": {"notes": ["By their coarse meshes of k-points, the list's energies can be several meV off.", "Spins are parallel out to 7.89 Å, and opposed in all of the Ni–Ni pairs at 8.39 Å and in all at 8.75 Å. The spins form alternating (100) layers, 7.6 Å apart.", "This is the lowest state found from 16 collinear starts. The list's distances and energies, per Ni, are from rougher runs with fewer k-points, on the structure relaxed from parallel spins. With the full k-points, and relaxed only where that promised a gain, this state lies 7.2 meV per Ni below parallel spins. Relaxing this order promised next to no gain, so its structure is the one to which the parallel start relaxed. The list leaves out further states, from +40 up."]}}